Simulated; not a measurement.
{"formula": "Ra2LuTaO6", "space_group": "Fm-3m", "property": "spin–orbit splittings at the band edges", "method": {"name": "r²SCAN with spin–orbit coupling", "program": "dft", "known_error": "In our tests on 11 semiconductors with no atom heavier than tellurium, r²SCAN's split-off energies were typically 5% under the measured ones (in Carrier and Wei, arXiv:cond-mat/0403409), while its gaps are usually too narrow, and its spin splittings have had only one test against measurement (Sakano et al., arXiv:1205.3005)."}, "notes": ["The bands, and so the gap, were made self-consistent with spin–orbit coupling, with no atom moved.", "The crystal has an inversion, which with time reversal keeps every level twofold, so no band's spins are split.", "r²SCAN puts lutetium's filled 4f level too high, so it may form the valence top here or mix into it, where a real crystal's doesn't.", "The remaining notes are on the crystal's structure and ground state.", "Nearly all the compounds of Ra from which the hull is built are copies of like elements' compounds, so a missing competing phase is likelier than usual.", "In a wide-gap oxide of Ti, V, Nb, Ta, Mo or W, the gap in r²SCAN is typically 0 to 15% below the measured edge of absorption, by our tests.", "With spin–orbit coupling a gap in r²SCAN is usually too narrow, so it needn't be nearer the real one than the gap without."], "structure": {"cell": {"a": 8.469}, "sites": [["Ra", "8c", 0.25, 0.25, 0.25], ["Lu", "4a", 0, 0, 0], ["Ta", "4b", 0.5, 0.5, 0.5], ["O", "24e", 0.263, 0, 0]], "relaxed_in": "r²SCAN", "starting_structure": "a guess, made by putting other elements into another crystal's structure, with its cell estimated from like compounds, by learned potentials and a fit to DFT's volumes"}, "values": {"r²SCAN_gap_without_the_coupling_eV": 4.03, "r²SCAN_gap_with_the_coupling_eV": 3.84, "valence_top_at": "Γ", "conduction_bottom_at": "Γ", "valence_spin_splitting_meV": 0, "valence_spin_splitting_coefficient_α_eV_Å": 0, "conduction_spin_splitting_meV": 0, "conduction_spin_splitting_coefficient_α_eV_Å": 0}, "ground_state": {"method": "r²SCAN", "program": "dft", "energy_above_hull_meV_per_atom": 0, "magnetic_order": "none"}, "notes_on_the_results": {"notes": ["Without the coupling, neither edge is a threefold level that lies clear of the other bands, so no split-off energy is given."]}, "run_times": {"this_property": ["r²SCAN+SOC single point with band energies (10 atoms, 4×4×4 k-mesh, with a search for the band edges over many further k-points): 50 s on 16 vCPUs (Intel Xeon)."]}}